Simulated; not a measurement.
{"formula": "Cs4V2O7", "space_group": "C2/m", "property": "effective masses", "method": {"name": "r²SCAN without spin–orbit coupling or phonons, as the bare bands' conductivity masses, averaged over each edge's carriers at 300 K", "program": "The DFT code and BoltzTraP2 26.3.1"}, "notes": ["A carrier's mass is the harmonic mean over directions.", "The distance to the next band is the least at one k-point, among the states within 0.1 eV of the edge.", "A density-of-states mass gives the effective density of states at 300 K, and can lie under the conductivity mass where a band isn't parabolic.", "Values are capped at 50 mₑ. A heavier mass is only rough, and the interpolation's noise can make it far too light.", "The remaining notes are on the crystal's structure and ground state.", "In a chromate or an alkali metal's vanadate, the gap in r²SCAN can be too wide, as four were by 15 to 23% in our tests."], "caution": "Some of these results are doubtful; see the notes after them.", "values": {"electron_mass_mₑ": 6.7, "electron_masses_by_direction_mₑ": {"at 23° from the normal to the ab plane": 6.2, "along b": 6.5, "at 7° from [10−1]": 7.5}, "electron_density_of_states_mass_mₑ": 7.8, "effective_density_of_conduction_states_at_300_K_per_cm3": 5.5e+20, "conduction_bottom_at": "Γ", "distance_to_the_next_conduction_band_eV": 0.01, "hole_mass_mₑ": 12, "hole_masses_by_direction_mₑ": {"at 5° from a": 6.5, "along b": 13, "at 5° from the normal to the ab plane": "over 50"}, "hole_density_of_states_mass_mₑ": 8.8, "effective_density_of_valence_states_at_300_K_per_cm3": 6.5e+20, "valence_top_at": "Γ", "distance_to_the_next_valence_band_eV": 0.0}, "structure": {"cell": {"a": 11.072, "b": 6.737, "c": 7.838, "beta": 103.97}, "sites": [["Cs", "2a", 0, 0, 0], ["Cs", "2c", 0, 0, 0.5], ["Cs", "4i", 0.3266, 0, 0.2986], ["V", "4i", 0.3702, 0, 0.8056], ["O", "2b", 0, 0.5, 0], ["O", "4i", 0.232, 0, 0.8589], ["O", "8j", 0.1158, 0.2958, 0.3127]], "relaxed_in": "r²SCAN", "starting_structure": "a calculated one, made by putting other elements into a structure from the Materials Project or the Crystallography Open Database and relaxing it with the learned potential PET-OMat"}, "ground_state": {"method": "r²SCAN", "program": "dft", "energy_above_hull_meV_per_atom": 0, "magnetic_order": "none"}, "notes_on_the_results": {"notes": ["Holes, whose edge lies at Γ: 6.52 mₑ at 5° from a, 12.6 along b and 52 at 5° from the normal to the ab plane, with a harmonic mean of 11.9. Their density-of-states mass, with all bands and valleys, is 8.76 mₑ. At the edge's own wavevector, the next band lies 0.16 eV lower. Among the states within 0.1 eV of the edge, that vertical distance falls to zero."], "on_the_method": {"known_error": "We have no test on bands as narrow as its electrons' and holes', whose masses depend strongly on the functional, and whose real carriers often hop as small polarons."}}, "run_times": {"this_property": ["r²SCAN single point with band energies, 4 runs (13 atoms, 36 k-points): from 5 s (bands at 57 k-points) to 21 s (bands at 320 k-points) on 16 vCPUs, summing to 58 s.", "r²SCAN single point with band energies (13 atoms, 36 k-points, bands at 38 k-points): 22 s on 4 vCPUs (Intel Xeon).", "BoltzTraP2, band interpolation and Boltzmann transport (13 atoms, 6 bands, 356 irreducible k-points): 6 s on 4 vCPUs (AMD EPYC).", "Together these used 17 vCPU-minutes."]}}